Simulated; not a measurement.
{"formula": "CuCrRuO6", "space_group": "Cc", "property": "relaxed structure and formation energy", "method": {"name": "r²SCAN+U (U = 3 eV on Cu and 1 eV on Cr)", "program": "dft", "known_error": "On oxides, oxysalts and halides of mono- and divalent Cu in our tests, each left out of the fit of its elements' energies, it missed measured formation enthalpies by 0.02 eV per atom on average. Its competing phases and elements may have used any of our builds. Put on one zero, their energies agreed within 0.13 meV per atom in nine of ten, but about one magnetic run in fifty ended in another state."}, "notes": ["A learned potential took the relaxation's first steps, and DFT finished it. No distortion of lower symmetry was looked for, except any that an order of spins or orbitals brings, so the crystal may be unstable against one.", "The hull is built from a list of measured and predicted phases of these elements, in the same method. Most of those were relaxed by a learned potential and then loosely by DFT, which in a few left the potential's cell as it was.", "The energies of the metals with a U, and of O₂, F₂ and Cl₂, each have a shift that is fitted to measured formation enthalpies.", "A label such as O1 counts that element's sites, in the structure's order.", "Our list of phases has no other structure of this formula, so none was compared.", "A non-collinear magnetic order, of which none was calculated, may be lower.", "The calculation leaves out spin–orbit coupling, which is strong on Ru, and can change or remove the moments, and with them the order and any gap.", "r²SCAN+U can choose the wrong magnetic order, or give one to a crystal that really has none.", "Where Cu is beyond divalent, the gap and the moments can be false: r²SCAN with a U gave both to LaCuO₃, whose films are paramagnetic metals (Wang et al., arXiv:2504.07369, 2025).", "With a U, an order of the d orbitals can distort a crystal far more than it really does."], "caution": "Some of these results are doubtful; see the notes after them.", "structure": {"cell": {"a": 5.12, "b": 8.263, "c": 8.803, "beta": 94.01}, "sites": [["Cu", "4a", 0, 0.0029, 0], ["Cr", "4a", 0.0006, 0.3229, 0.739], ["Ru", "4a", 0.0041, 0.3312, 0.2583], ["O", "4a", 0.1272, 0.4979, 0.6373], ["O", "4a", 0.1536, 0.17, 0.6329], ["O", "4a", 0.1654, 0.1794, 0.1284], ["O", "4a", 0.3413, 0.3205, 0.3726], ["O", "4a", 0.3422, 0.3292, 0.8664], ["O", "4a", 0.3756, 0.0018, 0.3643]], "relaxed_in": "r²SCAN+U (U = 3 eV on Cu and 1 eV on Cr)", "before_relaxation": {"source": "a calculated one from the Alexandria database", "space_group": "P-31c", "cell": {"a": 5.003, "c": 8.677}, "sites": [["Cu", "2b", 0, 0, 0], ["Cr", "2c", "1/3", "2/3", 0.25], ["Ru", "2d", "2/3", "1/3", 0.25], ["O", "12i", 0.0062, 0.3555, 0.6268]]}}, "values": {"formation_energy_eV_per_atom": -1.219, "energy_above_hull_meV_per_atom": 120, "band_gap_eV": 0.1, "gap_is_direct": false, "least_direct_gap_eV": 0.14, "density_g_per_cm3": 5.59, "volume_Å3_per_atom": 10.32, "magnetic_order": "antiferromagnetic", "kind_of_order_is_decided_in_this_method": true, "net_moment_μB_per_formula_unit": 0.0, "dimensions_of_bonding": 3, "is_polar": true, "nearest_neighbours_Å": {"Cr–O": 1.78, "Ru–O": 1.84, "Cu–O": 1.97}, "neighbours": {"Cu": "6 O (4 at 1.97 to 2.00 and 2 at 2.33 Å) [CuO₆ octahedron, uneven bonds, angles 86 to 94°]", "Cr": "6 O at 1.78 to 2.01 Å [CrO₆ octahedron, uneven bonds, angles 80 to 98°]", "Ru": "6 O at 1.84 to 2.04 Å [RuO₆ octahedron, uneven bonds, angles 82 to 97°]", "O1 and O6": "1 Cr at 1.84 to 1.96 Å, 1 Ru at 1.84 to 1.90 Å (Cr–O–Ru 98 to 100°) and 1 Cu at 2.33 Å", "O2, O3 and O4": "1 Cr at 1.78 to 1.91 Å, 1 Cu at 1.97 to 2.00 Å and 1 Ru at 1.92 to 2.04 Å", "O5": "1 Ru at 1.86 Å, 1 Cu at 1.99 Å and 1 Cr at 2.01 Å"}, "shortest_distances_of_other_pairs_Å": {"Cr–Ru": 2.86, "Cu–Cr": 3.42, "Cu–Ru": 3.48}, "lowest_mixture_of_other_formulas": [{"formula": "CuCrO4", "space_group": "C2/c", "share_of_atoms": 0.549, "formation_energy_eV_per_atom": -1.362, "structure_is_from": "our own calculations"}, {"formula": "CrRu3O8", "space_group": "Immm", "share_of_atoms": 0.235, "formation_energy_eV_per_atom": -1.502, "structure_is_from": "our own calculations"}, {"formula": "Cu3Ru4O12", "space_group": "Im-3", "share_of_atoms": 0.124, "formation_energy_eV_per_atom": -1.087, "structure_is_from": "Alexandria"}, {"formula": "Ru2O5", "space_group": "C2/c", "share_of_atoms": 0.091, "formation_energy_eV_per_atom": -1.136, "structure_is_from": "Alexandria"}], "energy_above_that_mixture_meV_per_atom": 120}, "notes_on_the_results": {"notes": ["The crystal's relaxation began in space group P-31c with 18 atoms in the primitive cell, and didn't keep that symmetry.", "Through its 6 O, Cu shares corners with 6 Cr and 6 Ru. Through its 6 O, Cr shares edges with 3 Ru, and corners with 6 Cu. Through its 6 O, Ru shares edges with 3 Cr, and corners with 6 Cu.", "The formation energy is relative to Cu's fitted energy, Cr's fitted energy, hcp Ru and O₂'s fitted energy.", "Against the structure on which the magnetic orders were first compared, the lowest one's relaxation shifts atoms by up to 0.10 Å.", "Occupations of the d shells' natural orbitals, out of 1 for each spin, with U = 1 eV on Cr and 3 eV on Cu: Cu, majority 0.99 × 3, 0.98 × 2 and minority 0.99 × 3, 0.96, 0.37; Cr, majority 0.93 × 2, 0.46, 0.43, 0.35 and minority 0.34, 0.31, 0.21, 0.15 × 2.", "The electrons with a U may settle in several states, and this is the lowest that a search found in this cell. The orbitals with a U have less symmetry than the starting structure, and the atoms were free to follow.", "The band gap is indirect, from the zone-boundary point k = (0, 1, 0) to Γ. The least direct gap lies at the zone-boundary point k = (0, 1, 0). Here k is in the reciprocal axes of the conventional cell.", "The crystal has moments on Ru, which has no U, and in our tests on such compounds so narrow a gap in r²SCAN+U was typically a seventh of HSE06's."]}, "run_times": {"relaxation_and_ground_state": ["The learned potential PET-OMat, first guess at the structure, which DFT may not use (18 atoms): 11 s on 4 vCPUs (AMD EPYC).", "r²SCAN+U single point, 2 runs (18 atoms, 75 k-points, spin-polarised): 34 s to 1.9 min each on 4 vCPUs (AMD EPYC).", "r²SCAN+U search for the lowest filling of the orbitals, 4 runs (18 atoms, 18 k-points, spin-polarised, light settings): 32 s to 4.9 min each on 4 vCPUs (AMD EPYC), summing to 7.5 min.", "r²SCAN+U single point, 18 runs (18 atoms): from 18 s (108 k-points, light settings) to 36 s (75 k-points, spin-polarised) on 4 vCPUs (AMD EPYC), summing to 8.2 min.", "r²SCAN+U single point, 33 runs (spin-polarised): from 7 s (18 atoms, 108 k-points, light settings) to 61 s (18 atoms, 216 k-points) on 16 vCPUs, summing to 9.9 min.", "r²SCAN+U relaxation, 10 runs (18 atoms): from 26 s (216 k-points, 7 steps) to 3.7 min (216 k-points, spin-polarised, 19 steps) on 16 vCPUs, summing to 14 min.", "r²SCAN+U single point with band energies, 2 runs (18 atoms, 216 k-points, spin-polarised): 51 s (bands at 22 k-points) and 60 s (bands at 304 k-points) on 16 vCPUs (AMD EPYC).", "Together these used 8.1 vCPU-hours."]}}